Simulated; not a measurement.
{"formula": "Ba3In2As4", "space_group": "C2/c", "property": "large polarons", "method": {"name": "r²SCAN+rVV10, by Fröhlich's model and Feynman's solution of it, from the band masses, the Born charges and the vibrations at Γ, with the response to a field in r²SCAN", "program": "dft", "known_error": "In our tests on six simple semiconductors and halides, the electrons' coupling lay within 20% of the value that follows from measurements in five (listed by Devreese, arXiv:cond-mat/0004497) and was half of it in CuCl (whose measured phonon we took from memory), and holes, edges of d or f bands and compounds of Pb, Bi or Po weren't tested."}, "notes": ["Spin–orbit coupling is left out. Where an edge is made of the levels of In or As, other than s levels, it can change that carrier's mass severalfold, and the other values change with the mass.", "Masses are in electron masses, at the polar phonons' energy from each band edge, and α is the Fröhlich coupling. The model leaves out short-range forces, which can trap a carrier whatever its α.", "The remaining notes are on the crystal's structure and ground state.", "The gap in r²SCAN+rVV10 is typically 20 to 30% too narrow, by our tests."], "caution": "Some of these results are doubtful; see the notes after them.", "structure": {"cell": {"a": 14.335, "b": 11.154, "c": 7.217, "beta": 90.31}, "sites": [["Ba", "4e", 0, 0.0982, 0.25], ["Ba", "8f", 0.1232, 0.3716, 0.9581], ["In", "8f", 0.204, 0.1231, 0.5835], ["As", "8f", 0.114, 0.3266, 0.472], ["As", "8f", 0.1568, 0.0874, 0.9343]], "relaxed_in": "r²SCAN+rVV10", "starting_structure": "a calculated one from the Open Quantum Materials Database"}, "values": {"electron_frohlich_coupling": 0.686, "electron_polaron_binding_meV": 13, "electron_polaron_mass_m_e": 0.23, "hole_frohlich_coupling": 0.925, "hole_polaron_binding_meV": 18, "hole_polaron_mass_m_e": 0.44, "mean_longitudinal_polar_phonon_meV": 19}, "ground_state": {"method": "r²SCAN+rVV10", "program": "dft", "energy_above_hull_meV_per_atom": 0, "magnetic_order": "none"}, "notes_on_the_results": {"notes": ["ε∞ is 9.40 and ε₀ is 18.7, and 1/ε∞ − 1/ε₀, as a mean over directions, is 0.0528. The longitudinal polar modes that screen most lie between 11 and 27 meV.", "Electrons, at Γ: the conductivity mass is 0.20, and α uses ⟨√m⟩² = 0.22. Summed over the polar modes, α is 0.69, and with a mean phonon of 19 meV the length √(ħ/2mω) is 30.1 Å. The polaron is bound by 13.2 meV, and its mass is 0.23. By direction and band, the masses run from about 0.13 to 0.59 or more, so one mass stands for them only roughly.", "Holes, at Γ: the conductivity mass is 0.35, and α uses ⟨√m⟩² = 0.44. Summed over the polar modes, α is 0.92, and with a mean phonon of 20 meV the length √(ħ/2mω) is 21.0 Å. The polaron is bound by 18.3 meV, and its mass is 0.44. With the band's anisotropy, the coupling is taken to add to the polaron's mass as α = 1.28 would in a round band. By direction and band, the masses run from about 0.15 to 1.2 or more, so one mass stands for them only roughly.", "With so narrow a calculated gap, ε∞ and a light band's mass can be far off, and the polarons' values with them."]}, "run_times": {"this_property": ["r²SCAN+rVV10 finite-difference Γ-point phonons with their ground state (18 atoms, 48 k-points): 9.1 min on 16 vCPUs (Intel Xeon).", "r²SCAN DFPT permittivity and Born charges with their ground state (18 atoms, 48 k-points, 150-point k-mesh for the density and further k-points of its own for the field's response): 3.8 min on 16 vCPUs (AMD EPYC).", "r²SCAN+rVV10 single point with band energies, 3 runs (18 atoms, 16 k-points): from 13 s (bands at 16 k-points) to 30 s (bands at 105 k-points) on 16 vCPUs (Intel Xeon), summing to 60 s.", "Together these used 3.7 vCPU-hours."]}}